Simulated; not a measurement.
{"formula": "C10H7ClO", "space_group": "Pna2_1", "property": "effective masses", "method": {"name": "r²SCAN+rVV10 without spin–orbit coupling or phonons, as the bare bands' conductivity masses, averaged over each edge's carriers at 300 K", "program": "The DFT code and BoltzTraP2 26.3.1"}, "notes": ["A carrier's mass is the harmonic mean over directions.", "The distance to the next band is the least at one k-point, among the states within 0.1 eV of the edge.", "A density-of-states mass gives the effective density of states at 300 K, and can lie under the conductivity mass where a band isn't parabolic.", "The remaining notes are on the crystal's structure and ground state.", "In a crystal of molecules, the gap in r²SCAN+rVV10 was typically 35 to 45% narrower than by G₀W₀ in our tests."], "caution": "Some of these results are doubtful; see the notes after them.", "structure": {"cell": {"a": 11.571, "b": 16.716, "c": 3.941}, "sites": [["C", "4a", 0.0522, 0.1524, 0], ["C", "4a", 0.0704, 0.6073, 0.1158], ["C", "4a", 0.0955, 0.2288, 0.0779], ["C", "4a", 0.1131, 0.0857, 0.0968], ["C", "4a", 0.1175, 0.531, 0.0549], ["C", "4a", 0.1289, 0.6751, 0.02], ["C", "4a", 0.1982, 0.237, 0.2475], ["C", "4a", 0.2184, 0.092, 0.2779], ["C", "4a", 0.2206, 0.5235, 0.8858], ["C", "4a", 0.2363, 0.6697, 0.8518], ["H", "4a", 0.029, 0.8537, 0.365], ["H", "4a", -0.013, 0.612, 0.2394], ["H", "4a", 0.0173, 0.0111, 0.8418], ["H", "4a", 0.0469, 0.2814, 0.0064], ["H", "4a", 0.0718, 0.4783, 0.1418], ["H", "4a", 0.0932, 0.7338, 0.0698], ["H", "4a", 0.2437, 0.965, 0.3331], ["O", "4a", 0.0743, 0.0098, 0.0293], ["Cl", "4a", 0.2522, 0.833, 0.8383]], "relaxed_in": "r²SCAN+rVV10", "starting_structure": "a measured one from the Crystallography Open Database"}, "values": {"electron_mass_mₑ": 2.4, "electron_masses_by_direction_mₑ": {"along a": 1.7, "along c": 2.0, "along b": 6.9}, "electron_density_of_states_mass_mₑ": 2.6, "effective_density_of_conduction_states_at_300_K_per_cm3": 1.1e+20, "conduction_bottom_at": "Γ", "distance_to_the_next_conduction_band_eV": 0.0, "hole_mass_mₑ": 7.7, "hole_masses_by_direction_mₑ": {"along c": 3.5, "along b": 14, "along a": 32}, "hole_density_of_states_mass_mₑ": 5.8, "effective_density_of_valence_states_at_300_K_per_cm3": 3.5e+20, "valence_top_at": "Γ", "distance_to_the_next_valence_band_eV": 0.0}, "ground_state": {"method": "r²SCAN+rVV10", "program": "dft", "energy_above_hull_meV_per_atom": 195, "magnetic_order": "none"}, "notes_on_the_results": {"notes": ["The remaining notes are on the crystal's structure and ground state.", "Its volume ends 8% smaller than in the measured structure from which it began. The calculation leaves out thermal and zero-point expansion."], "on_the_method": {"known_error": "We have no test on crystals of molecules or on bands as narrow as its holes', whose masses depend strongly on the functional, and whose real carriers often hop as small polarons."}}, "run_times": {"this_property": ["r²SCAN+rVV10 single point with band energies, 6 runs (76 atoms, 12 k-points): from 25 s (bands at 22 k-points) to 6.4 min (bands at 320 k-points) on 16 vCPUs (Intel Xeon), summing to 16 min.", "BoltzTraP2, band interpolation and Boltzmann transport (76 atoms, 8 bands, 206 irreducible k-points): 5 s on 4 vCPUs (Intel Xeon).", "Together these used 4.2 vCPU-hours."]}}